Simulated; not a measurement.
{"formula": "OsS2", "space_group": "Pa-3", "property": "relaxed structure and ground state", "method": {"name": "rVV10", "program": "VASP 6.6.1", "in_general": "The crystal is relaxed with density functional theory in VASP, a plane-wave PAW code, using rVV10, a nonlocal van der Waals functional, with spin. DFT starts from a learned potential's guess (PET-MAD or PET-OMat) where that lies near the starting structure, and from the starting structure too where the guess goes far. A few collinear magnetic orders are tried wherever a moment survives, and the relaxation keeps the starting symmetry unless such an order lowers it. All this is at 0 K, for perfectly ordered crystals, without zero-point energy, spin–orbit coupling or a Hubbard U. VASP gives the energies, forces and stresses, and our own optimiser moves the atoms and the cell, with the stress corrected for the finite cutoff."}, "structure": {"cell": {"a": 5.734}, "sites": [["Os", "4a", 0, 0, 0], ["S", "8c", 0.3828, 0.3828, 0.3828]], "relaxed_in": "rVV10", "starting_structure": "a measured one from the Crystallography Open Database", "before_relaxation": {"space_group": "Pa-3", "cell": {"a": 5.619}, "sites": [["Os", "4a", 0, 0, 0], ["S", "8c", 0.3862, 0.3862, 0.3862]]}}, "values": {"volume_Å3_per_atom": 15.71, "density_g_per_cm3": 8.96, "formation_energy_eV_per_atom": -0.389, "band_gap_eV": 0.0, "magnetic_order": "none"}, "measured": ["Measured at an unlisted temperature: a = 5.619 Å (Stingl et al., Zeitschrift für Kristallographie, 1992; COD 9008419). The relaxed volume is 6.3% larger. In the measured cell, the relaxed fractional coordinates put every atom within 0.04 Å of its measured place."], "notes_on_the_results": {"notes": ["Relaxed OsS₂: space group Pa-3, 12 atoms in the primitive cell, 15.71 Å³ per atom, 8.96 g/cm³", "Neighbours: Os has 6 S at 2.39 Å [OsS₆ octahedron, angles 85 to 95°]. S has 1 S at 2.33 Å and 3 Os at 2.39 Å.", "Formation energy: −0.389 eV per atom, from hcp Os (space group P6_3/mmc) and orthorhombic S₈ (space group Fddd).", "Magnetism: no moments. No lower state came from starting with parallel spins.", "Band gap (rVV10): none, as the valence and conduction bands overlap, by at least 0.18 eV. The density of states at the Fermi level, averaged over about 0.1 eV, is 0.04 per eV per atom."]}, "run_times": {"this_calculation": ["VASP, rVV10 single point, 4 runs (12 atoms): from 24 s (32 k-points, spin-polarised, light settings) to 50 s (250 k-points) on 16 vCPUs, summing to 2.6 min.", "The learned potential PET-OMat, finite-difference Hessian to precondition DFT's relaxation (12 atoms): 18 s on 4 vCPUs (Intel Xeon).", "VASP, rVV10 relaxation (12 atoms, 108 k-points, 4 steps): 2.6 min on 16 vCPUs (AMD EPYC).", "VASP, rVV10 single point with band energies (12 atoms, 250 k-points, bands at 205 k-points): 3.0 min on 16 vCPUs (AMD EPYC).", "Together these used 2.2 vCPU-hours."]}}